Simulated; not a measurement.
{"material": "monolayer PdSe₂ on Bi(01-12)", "family": "contacts to monolayer semiconductors", "design": {"channel": "PdSe2", "contact": "Bi", "face": "(01-12)"}, "system": "monolayer PdSe₂ on Bi(01-12)", "channel": "PdSe₂", "contact": "Bi", "contact_structure": "arsenic type", "contact_face": "(01-12)", "method": "One unstrained sheet on a slab of the contact, relaxed in r²SCAN+rVV10 by our DFT code, with 0.1 eV of Gaussian smearing, from a structure that the learned potential PET-MAD had chosen and relaxed. The Fermi level and the electrostatic potential are from r²SCAN+rVV10 single points in our DFT code. The work of separation is from r²SCAN+rVV10 single points on the whole and its two parts, in our DFT code. The free sheet's HSE06 band edges, from our DFT code, with corrections for spin–orbit coupling and the k-mesh from r²SCAN+rVV10 in VASP 6.6.1 (our patched build), are placed by the electrostatic potential at the sheet's innermost atoms. The values are the cells' weighted mean.", "check_against_measurements": {"summary": "Against published spectra of 18 monolayers on clean conductors (such as those of Bruix et al.), hole barriers were 0.20 eV off (root mean square, and 0.64 at worst), and the change from one channel to another 0.13 eV off, while three monolayer transistors' electron barriers (Xing et al. and Liu et al.) were 0.16 to 0.63 eV under the calculated ones. The change from one contact to another is much less sure: in those spectra it was 0.23 eV off, no better than predicting no change (0.20), and in devices, mostly of thicker flakes that were calculated as one sheet, it was 0.34 eV off against 0.42, a gain that rests on one laboratory's series, with only 5 of 14 large calculated changes measured at half their size or more. One more measured contact gave no result, as its relaxation didn't settle. A later comparison, with one spectrum each of MoSSe, WSSe, PtTe₂, phosphorene, arsenene and PbI₂ (such as that of Sakano et al.), was worse: their hole barriers were 0.38 eV off (0.73 for phosphorene), and a change of channel 0.41 eV, against 0.73 for predicting none. Beyond those, only the dichalcogenides of Mo and W, PtSe₂, InSe and GaSe were compared. The other properties, the metallic compounds and most of the other contacts weren't.", "properties": {"electron barrier": {"bar": "missed, with an error of 0.23 eV in a change of contact in spectra, against 0.20 for predicting no change, though it met the bar in devices and, over all the spectra, for a change of channel", "least_change_taken_as_resolved": "0.45 eV"}, "hole barrier": {"bar": "missed, with an error of 0.23 eV in a change of contact in spectra, against 0.20 for predicting no change, though it met the bar in devices and, over all the spectra, for a change of channel", "least_change_taken_as_resolved": "0.45 eV"}}, "failed": {"a barrier's change between two contacts, against spectra": "an error in a change of 0.23 eV, against a bar of 0.40 and 0.20 for predicting no change, though it beat that against devices"}}, "limits": "This is an ideal, clean and static contact to an undoped sheet, unlike a metal that is evaporated straight onto one. The free sheet's edges are moved rigidly, which leaves out the contact's screening of the gap and the mixing of their states. Barriers read from transistors can be far lower. Only pure Fe, Co and Ni have spin, and no charge density wave is looked for, though a contact's free top layer can relax into one. The sheet can shift one thin slab's work function by up to about 0.3 eV.", "definitions": "The electron barrier is the sheet's conduction edge less the Fermi level, and the hole barrier the Fermi level less its valence edge. The spacing is between the two facing planes of atoms. The work of separation parts the two without letting either relax.", "free_sheet": {"structure": "pentagonal", "lattice_A": [5.642, 5.847], "ionisation_energy_eV": 5.971, "electron_affinity_eV": 3.726}, "values": {"electron_barrier_eV": 0.662, "hole_barrier_eV": 1.583, "work_function_of_slab_underside_eV": 4.068, "vacuum_level_change_on_adding_sheet_eV": 0.374, "rigid_work_of_separation_J_per_m2": 0.388, "spacing_between_outer_planes_A": 3.041}, "cells": [{"contact_thickness": "6 planes", "contact_strains": [-0.0062, -0.0414], "area_A2": 164.92, "weight": 0.5, "values": {"electron_barrier_eV": 0.8, "hole_barrier_eV": 1.445, "work_function_of_slab_underside_eV": 4.223, "vacuum_level_change_on_adding_sheet_eV": 0.354, "rigid_work_of_separation_J_per_m2": 0.397, "spacing_between_outer_planes_A": 3.119}, "largest_force_eV_per_A": 0.037, "structure_from_learned_potential": {"cell_A": [[-11.283, 5.847, 0.0], [-5.642, -11.693, 0.0], [0.0, 0.0, 25.493]], "symbols": ["Se", "Se", "Pd", "Pd", "Se", "Se", "Se", "Se", "Pd", "Pd", "Se", "Se", "Se", "Se", "Pd", "Pd", "Se", "Se", "Se", "Se", "Pd", "Pd", "Se", "Se", "Se", "Se", "Pd", "Pd", "Se", "Se", "Bi", "Bi", "Bi", "Bi", "Bi", "Bi", "Bi", "Bi", "Bi", "Bi", "Bi", "Bi", "Bi", "Bi", "Bi", "Bi", "Bi", "Bi", "Bi", "Bi", "Bi", "Bi", "Bi", "Bi", "Bi", "Bi", "Bi", "Bi", "Bi", "Bi", "Bi", "Bi", "Bi", "Bi", "Bi", "Bi", "Bi", "Bi", "Bi", "Bi", "Bi", "Bi", "Bi", "Bi", "Bi", "Bi", "Bi", "Bi"], "positions_A": [[-24.943, -6.74, 18.305], [-23.341, -3.796, 18.442], [-22.738, -5.992, 17.565], [-19.894, -3.069, 17.557], [-22.158, -2.373, 16.943], [-20.54, -5.284, 16.761], [-24.97, -0.84, 18.485], [-23.302, 2.109, 18.493], [-22.762, -0.136, 17.683], [-19.916, 2.764, 17.379], [-22.22, 3.438, 16.835], [-20.553, 0.464, 16.824], [-19.265, -6.667, 18.208], [-17.679, -3.795, 18.274], [-17.063, -5.983, 17.353], [-14.233, -3.059, 17.665], [-16.43, -2.39, 16.828], [-14.753, -5.303, 16.876], [-19.295, -0.846, 18.384], [-17.73, 2.077, 18.27], [-17.104, -0.157, 17.537], [-14.236, 2.793, 17.503], [-16.463, 3.482, 16.782], [-14.863, 0.529, 16.863], [-13.652, -0.812, 18.422], [-12.023, 2.122, 18.326], [-11.453, -0.135, 17.583], [-8.604, 2.777, 17.627], [-10.784, 3.422, 16.764], [-9.231, 0.552, 16.827], [-0.203, 0.187, 14.184], [-5.808, 3.125, 13.916], [-4.358, -1.309, 13.845], [-2.95, -5.702, 13.888], [-10.011, 1.622, 13.881], [-8.547, -2.739, 14.216], [-7.208, -7.107, 13.908], [-12.844, -4.217, 13.944], [-10.006, -5.319, 13.5], [-4.4, -8.334, 13.472], [-14.288, -6.823, 13.489], [-7.19, 0.442, 13.497], [-8.576, -9.746, 13.483], [-1.548, -2.44, 13.505], [-11.377, -1.037, 13.492], [-5.794, -3.935, 13.472], [-14.181, -7.07, 10.322], [-8.539, -9.993, 10.322], [-1.487, -2.685, 10.322], [-11.36, -1.223, 10.322], [-7.129, 0.239, 10.322], [-5.718, -4.146, 10.322], [-4.308, -8.531, 10.322], [-9.95, -5.608, 10.322], [-7.226, -6.767, 10.637], [-12.868, -3.844, 10.637], [-11.457, -8.229, 10.637], [-4.405, -0.921, 10.637], [-5.816, -11.152, 10.637], [-10.047, 2.003, 10.637], [-8.636, -2.382, 10.637], [-2.995, -5.306, 10.637], [-11.437, -8.293, 7.503], [-5.795, -11.216, 7.503], [-10.026, 1.939, 7.503], [-8.616, -2.446, 7.503], [-4.385, -0.984, 7.503], [-2.974, -5.369, 7.503], [-12.847, -3.908, 7.503], [-7.205, -6.831, 7.503], [-4.482, -7.99, 7.0], [-10.124, -5.067, 7.0], [-8.713, -9.452, 7.0], [-1.661, -2.144, 7.0], [-14.355, -6.529, 7.0], [-7.303, 0.78, 7.0], [-5.892, -3.605, 7.0], [-11.534, -0.682, 7.0]]}, "structure_after_dft": {"cell_A": [[-11.283, 5.847, 0.0], [-5.642, -11.693, 0.0], [0.0, 0.0, 25.493]], "symbols": ["Se", "Se", "Pd", "Pd", "Se", "Se", "Se", "Se", "Pd", "Pd", "Se", "Se", "Se", "Se", "Pd", "Pd", "Se", "Se", "Se", "Se", "Pd", "Pd", "Se", "Se", "Se", "Se", "Pd", "Pd", "Se", "Se", "Bi", "Bi", "Bi", "Bi", "Bi", "Bi", "Bi", "Bi", "Bi", "Bi", "Bi", "Bi", "Bi", "Bi", "Bi", "Bi", "Bi", "Bi", "Bi", "Bi", "Bi", "Bi", "Bi", "Bi", "Bi", "Bi", "Bi", "Bi", "Bi", "Bi", "Bi", "Bi", "Bi", "Bi", "Bi", "Bi", "Bi", "Bi", "Bi", "Bi", "Bi", "Bi", "Bi", "Bi", "Bi", "Bi", "Bi", "Bi"], "positions_A": [[-24.974, -6.908, 18.334], [-23.403, -3.996, 18.397], [-22.776, -6.185, 17.541], [-19.931, -3.267, 17.601], [-22.168, -2.573, 16.912], [-20.544, -5.483, 16.814], [-24.977, -1.046, 18.39], [-23.38, 1.906, 18.312], [-22.777, -0.333, 17.597], [-19.935, 2.579, 17.51], [-22.15, 3.247, 16.735], [-20.548, 0.319, 16.829], [-19.329, -6.904, 18.305], [-17.73, -3.988, 18.392], [-17.128, -6.185, 17.527], [-14.3, -3.261, 17.49], [-16.558, -2.598, 16.807], [-14.889, -5.514, 16.823], [-19.321, -1.051, 18.398], [-17.752, 1.87, 18.359], [-17.145, -0.346, 17.545], [-14.3, 2.594, 17.48], [-16.548, 3.266, 16.799], [-14.944, 0.364, 16.784], [-13.666, -1.042, 18.24], [-12.088, 1.865, 18.226], [-11.479, -0.341, 17.41], [-8.65, 2.584, 17.551], [-10.85, 3.29, 16.758], [-9.224, 0.345, 16.761], [-0.166, 0.33, 13.713], [-5.779, 3.252, 13.661], [-4.357, -1.114, 13.657], [-2.955, -5.505, 13.637], [-9.987, 1.82, 13.644], [-8.606, -2.593, 13.738], [-7.182, -6.939, 13.709], [-12.839, -4.025, 13.703], [-10.078, -5.213, 13.621], [-4.414, -8.133, 13.605], [-14.302, -6.649, 13.645], [-7.219, 0.621, 13.648], [-8.62, -9.559, 13.65], [-1.61, -2.3, 13.673], [-11.456, -0.798, 13.671], [-5.838, -3.742, 13.632], [-14.181, -7.07, 10.498], [-8.539, -9.993, 10.498], [-1.487, -2.685, 10.498], [-11.36, -1.223, 10.498], [-7.129, 0.239, 10.498], [-5.718, -4.146, 10.498], [-4.308, -8.531, 10.498], [-9.95, -5.608, 10.498], [-7.226, -6.767, 10.514], [-12.868, -3.844, 10.514], [-11.457, -8.229, 10.514], [-4.405, -0.921, 10.514], [-5.816, -11.152, 10.514], [-10.047, 2.003, 10.514], [-8.636, -2.382, 10.514], [-2.995, -5.306, 10.514], [-11.437, -8.293, 7.367], [-5.795, -11.216, 7.367], [-10.026, 1.939, 7.367], [-8.616, -2.446, 7.367], [-4.385, -0.984, 7.367], [-2.974, -5.369, 7.367], [-12.847, -3.908, 7.367], [-7.205, -6.831, 7.367], [-4.482, -7.99, 7.355], [-10.124, -5.067, 7.355], [-8.713, -9.452, 7.355], [-1.661, -2.144, 7.355], [-14.355, -6.529, 7.355], [-7.303, 0.78, 7.355], [-5.892, -3.605, 7.355], [-11.534, -0.682, 7.355]]}}, {"contact_thickness": "8 planes", "contact_strains": [-0.0062, -0.0414], "area_A2": 164.92, "weight": 0.5, "values": {"electron_barrier_eV": 0.525, "hole_barrier_eV": 1.72, "work_function_of_slab_underside_eV": 3.912, "vacuum_level_change_on_adding_sheet_eV": 0.393, "rigid_work_of_separation_J_per_m2": 0.379, "spacing_between_outer_planes_A": 2.962}, "largest_force_eV_per_A": 0.01, "structure_from_learned_potential": {"cell_A": [[-11.283, 5.847, 0.0], [-5.642, -11.693, 0.0], [0.0, 0.0, 28.709]], "symbols": ["Se", "Se", "Pd", "Pd", "Se", "Se", "Se", "Se", "Pd", "Pd", "Se", "Se", "Se", "Se", "Pd", "Pd", "Se", "Se", "Se", "Se", "Pd", "Pd", "Se", "Se", "Se", "Se", "Pd", "Pd", "Se", "Se", "Bi", "Bi", "Bi", "Bi", "Bi", "Bi", "Bi", "Bi", "Bi", "Bi", "Bi", "Bi", "Bi", "Bi", "Bi", "Bi", "Bi", "Bi", "Bi", "Bi", "Bi", "Bi", "Bi", "Bi", "Bi", "Bi", "Bi", "Bi", "Bi", "Bi", "Bi", "Bi", "Bi", "Bi", "Bi", "Bi", "Bi", "Bi", "Bi", "Bi", "Bi", "Bi", "Bi", "Bi", "Bi", "Bi", "Bi", "Bi", "Bi", "Bi", "Bi", "Bi", "Bi", "Bi", "Bi", "Bi", "Bi", "Bi", "Bi", "Bi", "Bi", "Bi", "Bi", "Bi"], "positions_A": [[-22.028, -10.244, 21.654], [-20.4, -7.288, 21.616], [-19.822, -9.538, 20.859], [-16.987, -6.625, 20.858], [-19.198, -5.978, 20.04], [-17.573, -8.888, 20.151], [-22.006, -4.364, 21.555], [-20.399, -1.476, 21.52], [-19.804, -3.701, 20.703], [-16.983, -0.768, 20.812], [-19.193, -0.068, 20.046], [-17.55, -3.021, 20.041], [-16.388, -10.257, 21.703], [-14.787, -7.318, 21.689], [-14.191, -9.551, 20.883], [-11.352, -6.624, 20.816], [-13.597, -5.934, 20.176], [-11.988, -8.859, 20.071], [-16.421, -4.371, 21.633], [-14.784, -1.448, 21.637], [-14.196, -3.684, 20.869], [-11.352, -0.786, 20.864], [-13.578, -0.084, 20.11], [-11.961, -3.032, 20.106], [-10.768, -4.406, 21.635], [-9.162, -1.491, 21.709], [-8.555, -3.703, 20.87], [-5.708, -0.76, 20.863], [-7.964, -0.115, 20.167], [-6.33, -3.0, 20.183], [-0.105, 0.274, 16.71], [-5.744, 3.189, 16.703], [-4.331, -1.192, 16.7], [-2.885, -5.597, 16.71], [-9.964, 1.731, 16.699], [-8.549, -2.676, 16.708], [-7.141, -7.045, 16.69], [-12.784, -4.124, 16.692], [-9.992, -5.323, 17.086], [-4.338, -8.251, 17.092], [-14.227, -6.784, 17.091], [-7.173, 0.524, 17.053], [-8.586, -9.693, 17.114], [-1.543, -2.385, 17.057], [-11.356, -0.939, 17.096], [-5.74, -3.873, 17.092], [-14.181, -7.07, 14.005], [-8.539, -9.993, 14.005], [-1.487, -2.685, 14.005], [-11.36, -1.223, 14.005], [-7.129, 0.239, 14.005], [-5.718, -4.146, 14.005], [-4.308, -8.531, 14.005], [-9.95, -5.608, 14.005], [-7.226, -6.767, 13.646], [-12.868, -3.844, 13.646], [-11.457, -8.229, 13.646], [-4.405, -0.921, 13.646], [-5.816, -11.152, 13.646], [-10.047, 2.003, 13.646], [-8.636, -2.382, 13.646], [-2.995, -5.306, 13.646], [-11.437, -8.293, 10.075], [-5.795, -11.216, 10.075], [-10.026, 1.939, 10.075], [-8.616, -2.446, 10.075], [-4.385, -0.984, 10.075], [-2.974, -5.369, 10.075], [-12.847, -3.908, 10.075], [-7.205, -6.831, 10.075], [-4.482, -7.99, 10.468], [-10.124, -5.067, 10.468], [-8.713, -9.452, 10.468], [-1.661, -2.144, 10.468], [-14.355, -6.529, 10.468], [-7.303, 0.78, 10.468], [-5.892, -3.605, 10.468], [-11.534, -0.682, 10.468], [-8.693, -9.516, 7.42], [-14.334, -6.592, 7.42], [-7.282, 0.716, 7.42], [-5.872, -3.669, 7.42], [-1.641, -2.208, 7.42], [-11.513, -0.746, 7.42], [-10.103, -5.131, 7.42], [-4.461, -8.054, 7.42], [-13.021, -3.367, 7.0], [-7.379, -6.29, 7.0], [-5.969, -10.675, 7.0], [-10.2, 2.48, 7.0], [-11.611, -7.752, 7.0], [-4.559, -0.444, 7.0], [-3.148, -4.828, 7.0], [-8.79, -1.905, 7.0]]}, "structure_after_dft": {"cell_A": [[-11.283, 5.847, 0.0], [-5.642, -11.693, 0.0], [0.0, 0.0, 28.709]], "symbols": ["Se", "Se", "Pd", "Pd", "Se", "Se", "Se", "Se", "Pd", "Pd", "Se", "Se", "Se", "Se", "Pd", "Pd", "Se", "Se", "Se", "Se", "Pd", "Pd", "Se", "Se", "Se", "Se", "Pd", "Pd", "Se", "Se", "Bi", "Bi", "Bi", "Bi", "Bi", "Bi", "Bi", "Bi", "Bi", "Bi", "Bi", "Bi", "Bi", "Bi", "Bi", "Bi", "Bi", "Bi", "Bi", "Bi", "Bi", "Bi", "Bi", "Bi", "Bi", "Bi", "Bi", "Bi", "Bi", "Bi", "Bi", "Bi", "Bi", "Bi", "Bi", "Bi", "Bi", "Bi", "Bi", "Bi", "Bi", "Bi", "Bi", "Bi", "Bi", "Bi", "Bi", "Bi", "Bi", "Bi", "Bi", "Bi", "Bi", "Bi", "Bi", "Bi", "Bi", "Bi", "Bi", "Bi", "Bi", "Bi", "Bi", "Bi"], "positions_A": [[-21.99, -10.25, 21.628], [-20.409, -7.3, 21.553], [-19.805, -9.537, 20.793], [-16.983, -6.632, 20.801], [-19.189, -5.956, 19.989], [-17.541, -8.901, 20.078], [-22.005, -4.361, 21.498], [-20.401, -1.492, 21.484], [-19.812, -3.694, 20.659], [-16.978, -0.759, 20.789], [-19.185, -0.043, 20.024], [-17.556, -3.009, 20.026], [-16.369, -10.272, 21.718], [-14.815, -7.346, 21.68], [-14.192, -9.554, 20.853], [-11.347, -6.62, 20.8], [-13.591, -5.912, 20.201], [-12.005, -8.831, 20.022], [-16.415, -4.402, 21.617], [-14.797, -1.451, 21.634], [-14.192, -3.678, 20.887], [-11.341, -0.787, 20.887], [-13.556, -0.086, 20.096], [-11.957, -3.022, 20.134], [-10.758, -4.431, 21.655], [-9.173, -1.508, 21.765], [-8.558, -3.7, 20.9], [-5.714, -0.748, 20.821], [-7.992, -0.127, 20.142], [-6.35, -2.978, 20.195], [-0.119, 0.282, 16.619], [-5.744, 3.212, 16.595], [-4.367, -1.193, 16.616], [-2.879, -5.605, 16.603], [-9.992, 1.733, 16.615], [-8.545, -2.69, 16.631], [-7.151, -7.045, 16.608], [-12.802, -4.14, 16.608], [-10.039, -5.296, 17.158], [-4.363, -8.205, 17.145], [-14.284, -6.772, 17.109], [-7.205, 0.591, 17.098], [-8.636, -9.644, 17.162], [-1.599, -2.338, 17.098], [-11.381, -0.912, 17.148], [-5.752, -3.867, 17.11], [-14.181, -7.07, 14.056], [-8.539, -9.993, 14.056], [-1.487, -2.685, 14.056], [-11.36, -1.223, 14.056], [-7.129, 0.239, 14.056], [-5.718, -4.146, 14.056], [-4.308, -8.531, 14.056], [-9.95, -5.608, 14.056], [-7.226, -6.767, 13.542], [-12.868, -3.844, 13.542], [-11.457, -8.229, 13.542], [-4.405, -0.921, 13.542], [-5.816, -11.152, 13.542], [-10.047, 2.003, 13.542], [-8.636, -2.382, 13.542], [-2.995, -5.306, 13.542], [-11.437, -8.293, 10.034], [-5.795, -11.216, 10.034], [-10.026, 1.939, 10.034], [-8.616, -2.446, 10.034], [-4.385, -0.984, 10.034], [-2.974, -5.369, 10.034], [-12.847, -3.908, 10.034], [-7.205, -6.831, 10.034], [-4.482, -7.99, 10.588], [-10.124, -5.067, 10.588], [-8.713, -9.452, 10.588], [-1.661, -2.144, 10.588], [-14.355, -6.529, 10.588], [-7.303, 0.78, 10.588], [-5.892, -3.605, 10.588], [-11.534, -0.682, 10.588], [-8.693, -9.516, 7.541], [-14.334, -6.592, 7.541], [-7.282, 0.716, 7.541], [-5.872, -3.669, 7.541], [-1.641, -2.208, 7.541], [-11.513, -0.746, 7.541], [-10.103, -5.131, 7.541], [-4.461, -8.054, 7.541], [-13.021, -3.367, 6.97], [-7.379, -6.29, 6.97], [-5.969, -10.675, 6.97], [-10.2, 2.48, 6.97], [-11.611, -7.752, 6.97], [-4.559, -0.444, 6.97], [-3.148, -4.828, 6.97], [-8.79, -1.905, 6.97]]}}], "notes_on_the_results": {"notes": ["in the first cell, the slab no longer has its crystal's structure, since two of its planes that were built 0.21 Å apart are now nearly level (0.02 Å apart)", "in the second cell, the slab no longer has its crystal's structure, since two of its planes that were built 0.21 Å apart have changed places, and lie 0.55 Å apart"]}, "run_times": ["starting structure from the learned potential PET-MAD, 2 runs (78 to 94 atoms): 50 to 57 s each on 16 vCPUs (AMD EPYC).", "r²SCAN+rVV10 relaxation in our DFT code, 2 runs (78 to 94 atoms): 3,030 to 3,601 s each on 16 vCPUs (AMD EPYC).", "r²SCAN+rVV10 single point in our DFT code, 2 runs (78 to 94 atoms): 175 to 183 s each on 60 vCPUs (Intel Xeon).", "r²SCAN+rVV10 single points on the whole and its two parts in our DFT code, 2 runs (78 to 94 atoms): 370 to 775 s each on 16 vCPUs (AMD EPYC, Intel Xeon)."]}